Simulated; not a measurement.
{"formula": "ScAg8Al4", "space_group": "I4/mmm", "property": "optical response and colour of a metal", "method": {"name": "r²SCAN", "program": "dft", "known_error": "In our tests on 21 metals, its reflectance near 633 nm missed the measured one by 4 percentage points in the median, but by 19 to 28 in copper, TiN and AuAl₂, and in an earlier test by 38 in VN."}, "notes": ["The spectrum is that of independent particles, without local fields or spin–orbit coupling. The free electrons' damping isn't calculated, but taken as 0.1 eV. The transitions between bands are smeared by 0.1 eV, and their lifetimes, which would smooth peaks and dips, are left out.", "A reflectance is a flat surface's at normal incidence, and the colour is that of its mirror reflection in daylight. They and ε are means over polarisations. The film is free-standing and has that mean ε, and the sunlight is AM1.5G. The sphere is far smaller than the wavelength, and a value for a range is a mean over photon energy. The dip is the lowest clear local minimum from 390 to 750 nm, and its place is only rough.", "r²SCAN puts the filled d bands of Ag too high, so any transitions from them begin too low, in a true metal by some tenths of an eV.", "The lowest plasmon is taken as the first energy at which ε₁ rises through zero with an ε₂ under 2, or under 5 if that zero is sharp. The strongest peak of energy loss can lie far higher. Over 8 eV ε₁ often grazes zero, so the plasmon can be many eV wide, and another zero could have counted. Its energy hasn't been tested against measurement."], "values": {"unscreened_plasma_energy_of_free_electrons_eV": 4.58, "least_unscreened_plasma_energy_over_polarisations_eV": 4.5, "polarisation_of_plasmon_and_onset": "none, as they are those of the mean ε", "lowest_plasmon_eV": 10.04, "interband_onset_eV": null, "reflectance_percent": {"450 nm": 52, "550 nm": 54, "633 nm": 58, "650 nm": 60}, "permittivity_at_633_nm": {"ε1": -5.7, "ε2": 15}, "dip_in_reflectance": {"wavelength_nm": 460, "reflectance_percent": 52}, "interband_ε2": {"0.5 eV": 88, "0.75 eV": 46, "1 eV": 42, "1.25 eV": 36, "1.5 eV": 22, "2 eV": 15, "3 eV": 15, "5 eV": 4.4}, "plasmonic_quality_−ε1/ε2_at_633_nm": 0.37, "colour_CIELAB": {"L*": 79, "a*": 2, "b*": 2, "C*": 3}, "sunlight_absorbed_by_an_opaque_piece_percent": 35, "daylight_through_a_10_nm_film_percent": 28, "width_of_hyperbolic_range_eV": 0.0, "absorption_of_a_small_sphere_in_water_um2_per_um3": {"400 to 700 nm": 17, "700 to 1350 nm": 4.5}, "mean_interband_ε2_from_800_to_2500_nm": 43}, "structure": {"cell": {"a": 9.147, "c": 5.344}, "sites": [["Sc", "2a", 0, 0, 0], ["Ag", "8i", 0.3403, 0, 0], ["Ag", "8j", 0.2842, 0.5, 0], ["Al", "8f", 0.25, 0.25, 0.25]], "relaxed_in": "r²SCAN", "starting_structure": "a calculated one from the Alexandria database"}, "ground_state": {"method": "r²SCAN", "program": "dft", "energy_above_hull_meV_per_atom": 27, "magnetic_order": "none"}, "notes_on_the_results": {"notes": ["The free electrons' plasma energy is 4.58 eV (4.5 across c and 4.7 along c). With the transitions between bands, the lowest plasmon lies at 10.04 eV, where the mean ε₁ rises through zero and ε₂, with the free electrons' part, is 1.7. By axis, the lowest plasmons are: none under 8 eV across c and 7.23 eV along c.", "The mean ε₂ of the transitions between bands is already over 1 at 0.3 eV, the lowest energy that is looked at, so no onset is given. A clear window, in which it stays under 1 just above the plasmon, is looked for only where the plasmon lies under 5 eV.", "The absorption of a small sphere of it in water has no strong, clear peak between 0.5 and 5 eV, but rises to 120 μm² per μm³ by 5 eV. The sphere's plasmon needs ε₁ near −3.5 and a small ε₂.", "From 7.24 eV to 7.75 eV, ε₁ is negative for one polarisation and positive for another. But to count as hyperbolic it has to be larger in size than ε₂ in both, and no such range is 0.05 eV wide. Within that stretch it comes nearest at 7.44 eV, where ε is −0.51 + 2.5i across c and 0.22 + 2.1i along c."]}, "run_times": {"this_property": ["r²SCAN single point with independent-particle optics (13 atoms, 256 k-points, 128-point k-mesh for the optics, 162 bands, k·p interpolation between the k-points): 95 s on 4 vCPUs (AMD EPYC)."]}}